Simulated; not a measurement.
{"film": "CuAl2", "face": "θ-CuAl₂(001)", "precursor": "Cu(hfac)2", "co_reactants": ["Al(CH3)2Cl", "H2"], "abbreviations": {"Hhfac": "hexafluoroacetylacetone (enol), C5H2O2F6", "hfac": "hexafluoroacetylacetonate, C5HO2F6"}, "about": "A calculated cycle of thermal atomic layer deposition (ALD), in growth on one face of the film itself, so it says nothing of nucleation on another material. Its values are calculated, and use a measurement only where they say so. The precursor and the process may never have been tried, and volatility wasn't calculated. * marks an adsorbed species, (g) a gas and (s) a solid. Formulas show which atoms are joined, and no multiple bonds.", "caveat": "In rev-vdW-DF2's tests of this slab with Cl, CO and an adatom, a finer k-mesh than the energies' moved an energy of adsorption by up to 0.07 eV (5.8%), a wider cell (where the site was the same) by 0.02 eV (1.8%), and more held layers by 0.10 eV (8.0%), where the percentages are of those energies' mean size. The film is taken to be this form of the crystal, though it may grow in another, or be amorphous.", "series": ["Thermal ALD on θ-CuAl₂(001) with Al(CH3)2Cl and then H2, in which the metal's precursor changes", "Thermal ALD on θ-CuAl₂(001) from Cu(hfac)2, in which the co-reactant changes", "Thermal ALD from Cu(hfac)2 and Al(CH3)2Cl and then H2, in which the film or its face changes"], "conditions": "Cu(hfac)2 at 10 Pa for 2 s, then Al(CH3)2Cl at 100 Pa for 10 s, then H2 at 100 Pa for 10 s, each followed by 5 s in vacuum. Single Al(CH3)2Cl units are in equilibrium with larger molecules, which are taken to land as such units with no barrier.", "method": {"slab": "The slab was cut from the crystal at rev-vdW-DF2's lattice (a = 6.044, c = 4.870 Å), and is 7.1 Å thick, with its lowest 55% of atoms held and Al outermost. In rev-vdW-DF2 it had the lowest surface energy of 29 endings of 9 low-index faces that aren't polar, each in its smallest cell, at chemical potentials midway between those of the film's equilibria with its two neighbouring solids.", "dft": "Plane-wave PAW DFT in our DFT code. Each adsorbed fragment and each step was calculated alone on a slab about 11 to 14 Å wide. Learned potentials proposed poses and paths, and rev-vdW-DF2 gave the structures and the adsorbates' harmonic vibrations. r²SCAN+rVV10, optB88-vdW and RPBE are single points on those. optB88-vdW is close kin to rev-vdW-DF2, so their agreement shows little. RPBE has no dispersion, and can leave a molecule unbound on those structures, which acts as a false barrier to its landing, so its kinetics means little for bulky precursors.", "network": "The steps were listed by rule: the loss of each ligand, the scissions of small fragments, chosen transfers of H and of ligands, and the ways to volatile products. A step outside that list may be faster. A metal complex or silane that any of our cycles doses is taken only in the pose in which it lands, even where a step makes it on the face. Some have a form that is lower by 0.2 to about 2 eV, so such a step can be far too slow. A larger ligand breaks down only by the one or two routes that a rough search with the learned potential PET-MAD found easiest, and takes H in one order. That choice matters: for one Ru precursor, adding other cycles' carbon fragments cut the growth 7 to 600 times, and the precursor's own deposition thousands of times. The co-reactant by itself runs on all this cycle's steps, which depend on the precursor's ligands, so its own deposit, and whether growth counts as self-limited, can differ greatly between cycles on one face.", "rates": "Harmonic transition-state theory, on the adsorbates' own modes less a saddle's lowest, with those under 50 cm⁻¹ raised to that, and ideal gases with their full entropy. There's no tunnelling, and equivalent paths count once. Diffusion and a molecule's landing in its adsorbed state are assumed to have no barrier. An atom joins or leaves a solid, with no barrier, as a bare adatom. On a flat face a lone one usually lies well above the solid, so the last ligand may leave more easily at a real step or island. A metal atom can also do so with one of the face's O, as at a kink, and in a further run with one halogen. Either can give etching, which may or may not be real. Where DFT's layers of a compound film's own elements, or of Al or Zn, gather into islands, atoms also pass straight between those and the solids, which can speed etching as well as growth, though a step's values are a lone adatom's. Other atoms first have to leave theirs.", "simulation": "Our own mean-field rate equations, with 15 sites a nm² and nothing fitted to measurements, ran from the clean face for up to 100 cycles. Residues can go on building up for thousands, so even a growth that isn't marked as still changing may later fall, or stop. By-products never return, one with a metal, Si or B but no C or H leaves no faster than its vapour pressure in that functional allows (where it isn't also a reactant, and the calculated solids and 100 Pa of O2 can make it up; RPBE's is often many powers of ten above the others', and can give false etching), and the face keeps its structure. In a cycle, residues stay on top and block the face, and a solid that their chemical potentials favour is only noted. The precursor was also run by itself, on the steps that all its cycles on this face share, and once more with its metal's carbides, nitrides, oxides and phosphides free to grow and one atomic layer of the film within reach. Any carbon of its own can also become graphite, with no barrier, in a third such run, and in no other. In those three its own O, and its N except on a nitride, are crowded as its other fragments are. No other solid has a surface of its own, so the model can miss the growth of an oxide that ends a real window. The cycles ended sooner only where they repeated exactly, or were very slow to integrate. Any others are marked as still changing if their deposit varied by over 5% plus 0.005 atoms a nm² in the last 30, unless they swing. A swing's mean can depend on the time steps. The metal and each calculated compound of the film's two elements can grow, with no barrier to nucleation or to mixing, though a bare metal atom reaches a compound only through its pure solid, and one atomic layer of the earlier film can react in each cycle, or in the whole of a reactant's run by itself. Many windows rest on that depth. Bare foreign adatoms that are under 1e-20 a site name no solid, unless the face also holds islands of them, or bare carbon chains.", "crowding": "A fragment's binding weakens as in DFT's layers of it, or of one with the same two or more atoms other than H, and steeply beyond the densest, which a small cell can make too sharp for a large ligand. Any other, and NH3, is raised by the layer's spreading pressure times its van der Waals footprint, and if it's volatile by at most its binding. Any attraction in DFT's layers is left out, unless single atoms gather into islands. A gas with a calculated vapour pressure counts as volatile above 1e-4 Pa, a sharp switch that can itself start or stop the growth. Only this cycle's own layers lend their curves, so another cycle on this face may crowd the same fragment differently. A molecule that may lie on top of the layer takes almost no room, so one that evaporates slowly can pile up past a layer. A metal complex's saddle is raised as its reactants are, and any other by the mean of its two sides. There are no hydrogen bonds between unlike species, so NH3 and H2O are hindered too much. In 5678 of our rev-vdW-DF2 calculations of a fragment or a saddle in a layer of another, made after this rule was chosen, the mean rise was 0.52 eV, and 0.80 eV by this rule, whose mean error was 0.50 eV (77% of the rises' mean size). 40% of those layers were of O, CO, Cl or F, and 75% on pure metals. A full layer can jam, since a step's products need their whole size in it, which can give a false lack of growth. Growth can be very sensitive to those sizes: making one residue 7% smaller cut one cycle's a hundredfold, and giving fragments that differ only in H their own sizes, in place of one, moved some onsets by over 200 K, in several functionals alike. The model also assumes that H crowds only H, that bare metal atoms crowd only each other, that a co-reactant's own O, N, halogen, Si, B, Al or Zn species crowd only each other (but for O beside a halide or oxide precursor), and that all the rest crowd each other. In DFT's layers those groups do crowd each other. The assumption stands in for a real layer's defects and for reactions on top of it, so the groups' amounts can add up to more than a real face holds. One further run has a single group. Where a layer was calculated in two cells, and its lone fragment binds more strongly in the wider one than in the narrower, that gain is left out, as is any smaller repulsion."}, "checks_against_measurements": ["This model missed our pass mark against published processes (70% of each outcome right, and temperatures within 50 K, better than guessing their median and 75% in order). So did an earlier version, whose cases guided its changes. It ran at its own doses, on flat faces, and is fitted to no case, but wasn't built blind to any. Growth counted, self-limited or not, at any temperature that the paper tried, unless one foreign solid stayed favoured. The figures are rev-vdW-DF2's. Its new cases are too few for a pass. Of 6 processes that grew the metal, it grew it in 3, but all of those are just old cases with one more dose. In 6 that grew an oxide or a nitride, it grew no metal, but nothing else either. For 7 precursors, its temperatures of decomposition were a mean 219 K from the published ones (42% of the absolute temperature; +162 K with its sign), or 120 K (23%; +40 K) if their carbon can become graphite, against 85 K for guessing their median. Many of the published ones are only upper bounds, and one is disputed. On the old cases, which are no test of the changes, it grew the metal in 19 of the 24 that did (RPBE in 4, and rev-vdW-DF2 in 2 if every adsorbate crowds every other), and wrongly in 3 of the 11 that didn't. It was off by 78 K (16%; +58 K) in 18 lowest reported temperatures of growth, against 47 K for guessing, and by 267 K (50%; +255 K) in 8 of decomposition, or 126 K (24%; +37 K) with graphite, against 86 K. Temperatures outside 50 to 650 °C count as those ends, and without graphite 9 of the 15 precursors didn't decompose below 650 °C. Most of the processes that grew the metal burn the ligands of Ru, Rh or Ir, and none confirms the model's growth from a chloride, or of a silicide or an aluminide.", "Against the tabulated enthalpies of 26 whole reactions of 12 precursors (halides, carbonyls and RuO₄), for each molecule of precursor, the mean absolute error was 1.57 eV (47% of the mean size) in rev-vdW-DF2, 1.59 (47%) in r²SCAN+rVV10, 1.94 (57%) in optB88-vdW and 1.76 (52%) in RPBE. Every one was too far uphill in every method, so the methods' spread doesn't show this error. VASP repeated three of them in all but RPBE, and was a further 0.05 to 0.36 eV uphill (2% to 13% of the error). In rev-vdW-DF2, 93 differences between them of over 0.3 eV (5.1 on average) were 15% off, and 95% had the right sign. So rev-vdW-DF2 missed our pass mark (0.5 eV and 15%). For 3 that burn two precursors' ligands, the mean absolute error was 5.53 eV (8.9% of the mean size) in rev-vdW-DF2, 4.46 (7.1%) in r²SCAN+rVV10, 5.67 (9.1%) in optB88-vdW and 4.88 (7.8%) in RPBE. So rev-vdW-DF2 missed our pass mark (the same).", "Against 15 barriers of small molecules on Ru, Rh, Ir and NiAl, derived from measurements (three are those of functionals that match molecular beams, one of them RPBE), the mean absolute error was 0.41 eV (46% of the mean size) in rev-vdW-DF2, 0.50 (55%) in r²SCAN+rVV10, 0.35 (39%) in optB88-vdW and 0.16 (18%) in RPBE. On average rev-vdW-DF2 put the 7 from the gas 0.56 eV (77%) too low, the 5 splittings on the surface 0.29 eV (31%) too low and the 3 recombinations 0.28 eV (22%) too high. In rev-vdW-DF2, 29 differences between them of over 0.2 eV (0.87 on average) were 58% off, and 86% had the right sign. So rev-vdW-DF2 missed our pass mark (0.2 eV and 25%, with differences under 50% off and 85% right in sign). RPBE met it. Trends between faces are barely tested. No measured case had a halogen, a precursor or a large ligand, or was on Mo or a silicide.", "Against 9 binding energies of H, O and small molecules on Ru, Rh and Ir, derived from measurements, the mean absolute error was 0.33 eV (29% of the mean size) in rev-vdW-DF2, 0.49 (43%) in r²SCAN+rVV10, 0.33 (29%) in optB88-vdW and 0.29 (25%) in RPBE. In rev-vdW-DF2, all of them were too strong. RPBE's error is mostly that of NH₃ and two alkanes, which it binds too weakly or not at all. In rev-vdW-DF2, 7 differences between them of over 0.2 eV (0.61 on average) were 25% off, and 100% had the right sign. So rev-vdW-DF2 missed our pass mark (0.2 eV and 25%, with differences under 50% off and 85% right in sign). Trends between faces are barely tested. No measured case had a halogen, a precursor or a large ligand, or was on Mo or a compound."], "this_network": {"fragments": 103, "steps": {"with a saddle": 141, "with no saddle on their lowest proposed path": 2, "with an estimated top": 2, "dropped, since a fragment of theirs falls apart by itself": 3}, "layers": 17}, "how_steps_are_given": "Each functional's list is the reaction energy and the barrier (electronic, in eV), and log10 of the rate constant per second at 200, 300 and 400 °C. All are for the bare face, and count from reactants that lie apart, so crowding changes them. A rate is the constant times each reactant's coverage, and a landing's is for one site at its dose's pressure. The bonds and the prefactor are rev-vdW-DF2's, and the prefactor goes with the electronic barrier at 300 °C. The lists of fastest steps rank only scissions, chosen transfers and desorption, and not additions or most other reverse steps, which may be faster.", "cycle": {"simulation": "rev-vdW-DF2's at 300 °C", "outcome": "self-limited growth, off the film's composition, with solid C favoured", "its last cycle's balance for each Cu atom, to two figures, without traces but with side reactions, which an endless supply of gas can make huge": "Cu(hfac)2(g) + 51 [Al(CH3)2Cl]2(g) + 5200 Al(CH3)2Cl(g) → 0.017 Cu9Al4(s) + 0.83 CuAl(s) + 2 Al(hfac)(CH3)2(g) + 2600 Al(CH3)3(g) + 2600 Al(CH3)Cl2(g) + 0.095 AlCl(g) + 5 CH3(g)", "route": "One closed route along that cycle's net flows, for one unit of CuAl. Others run beside it, so its net reaction needn't be the balance. On balance this route takes up no H2.", "net": {"reaction": "Cu(hfac)2(g) + 3 [Al(CH3)2Cl]2(g) → CuAl(s) + 2 Al(hfac)(CH3)2(g) + 3 Al(CH3)Cl2(g) + 5 CH3(g)", "electronic energy, and free energy at 200, 300 and 400 °C with each gas at 1 bar, in eV": {"rev-vdW-DF2": [8.01, 2.97, 2.05, 1.14], "r²SCAN+rVV10": [7.59, 2.55, 1.62, 0.71], "optB88-vdW": [8.08, 3.04, 2.11, 1.2], "RPBE": [6.92, 1.88, 0.95, 0.04]}, "agreement": "The functionals agree on the sign at 300 °C, where they differ by up to 1.16 eV, or 69% of its mean size.", "by_other_methods": {"about": "Enthalpy at 298 K, partly from measurement. The gases and the solid's free atoms are in each method, in Gaussians, with rev-vdW-DF2's vibrations. The atoms condense by their elements' measured enthalpies of sublimation (CRC Handbook, 2000), and a compound forms from its elements in rev-vdW-DF2. It has no spin–orbit coupling, whose lowering of a heavy atom would put deposition further downhill. No rate or simulation uses it. Against the tabulated enthalpies of 12 reductions of gaseous halides and oxides by H₂, the mean absolute error was 0.46 eV (20% of the mean size) in ωB97M-V, 0.55 (23%) in ωB97M(2) and 0.35 (15%) in CCSD(T). So ωB97M-V missed our pass mark (0.5 eV and 15%). On the 26 reactions by which the slabs' methods were checked, the mean absolute error was 0.72 eV (21% of the mean size) in ωB97M-V, 0.85 (25%) in ωB97M(2) and 0.32 (9.4%) in CCSD(T). On the 3 that burn ligands, the mean absolute error was 1.68 eV (2.7% of the mean size) in ωB97M-V, 1.68 (2.7%) in ωB97M(2) and 0.32 (2.1%) in CCSD(T) (on the 1 that gave a value). No scored case had Rh or Ir.", "enthalpy_at_25_°C_eV": {"ωB97M-V": 8.11, "ωB97M(2)": 7.95}}}, "doses": [{"dose": "Cu(hfac)2", "sum": "22/5 CuAl(s) + Cu(hfac)2(g) → 3/5 Cu9Al4(s) + 2 Al(hfac)*", "steps": [{"step": "Cu(hfac)2(g) → Cu(hfac)2*", "rev-vdW-DF2": [-6.16, 0.0, 3.6, 3.5, 3.5], "r²SCAN+rVV10": [-6.5, 0.0, 3.6, 3.5, 3.5], "optB88-vdW": [-6.59, 0.0, 3.6, 3.5, 3.5], "RPBE": [-3.28, 0.0, 3.6, 3.5, 3.5]}, {"step": "Cu(hfac)2* → Cu(hfac)* + hfac*, with no saddle by assumption", "note": "Many starts of Cu(hfac)2* fell apart as they relaxed on the learned potential PET-MAD, so the simulation lets it split and rejoin with no saddle, beside any path that has one. DFT didn't test that.", "reaction_energy_eV": {"rev-vdW-DF2": -1.25, "r²SCAN+rVV10": -0.97, "optB88-vdW": -1.3, "RPBE": -1.08}}, {"step": "Cu(hfac)* → Cu* + hfac*", "rev-vdW-DF2": [-0.27, 0.31, 8.9, 9.4, 9.8], "r²SCAN+rVV10": [-0.16, 0.53, 6.6, 7.5, 8.2], "optB88-vdW": [-0.4, 0.19, 10.2, 10.5, 10.7], "RPBE": [-0.18, 8.4, 9.0, 9.4], "bonds_at_the_saddle": "Cu–F 2.71 Å", "log10_prefactor": 12.2}, {"step": "Cu* → Cu(s)", "reaction_energy_eV": {"rev-vdW-DF2": -0.4, "r²SCAN+rVV10": -0.4, "RPBE": -0.32}}, {"step": "9/5 CuAl(s) → 1/5 Cu9Al4(s) + Al*", "times": "22/9", "reaction_energy_eV": {"rev-vdW-DF2": 0.31, "r²SCAN+rVV10": 0.42, "optB88-vdW": 0.28, "RPBE": 0.26}}, {"step": "Al* + hfac* → Al(hfac)*", "times": "2", "rev-vdW-DF2": [0.67, 0.75, 4.9, 6.4, 7.5], "r²SCAN+rVV10": [0.45, 0.75, 4.9, 6.4, 7.5], "optB88-vdW": [0.78, 0.83, 4.1, 5.7, 6.9], "RPBE": [0.7, 0.77, 4.8, 6.3, 7.3], "bonds_at_the_saddle": "Al–O 2.70 Å", "log10_prefactor": 13.0}, {"step": "9/4 Cu(s) + Al* → 1/4 Cu9Al4(s)", "times": "4/9", "reaction_energy_eV": {"rev-vdW-DF2": -0.75, "r²SCAN+rVV10": -0.91, "optB88-vdW": -0.67, "RPBE": -0.72}}]}, {"dose": "Al(CH3)2Cl", "sum": "3/5 Cu9Al4(s) + 2 Al(hfac)* + 3 [Al(CH3)2Cl]2(g) → 27/5 CuAl(s) + 2 Al(hfac)(CH3)2(g) + 3 Al(CH3)Cl2(g) + 5 CH3(g)", "steps": [{"step": "[Al(CH3)2Cl]2(g) → 2 Al(CH3)2Cl*", "times": "3", "rev-vdW-DF2": [-1.37, 0.0, 4.4, 2.6, 1.0], "r²SCAN+rVV10": [-1.45, 0.0, 4.7, 3.8, 2.2], "optB88-vdW": [-1.44, 0.0, 4.5, 3.0, 1.4], "RPBE": [-0.2, 0.0, -0.7, -2.5, -3.7]}, {"step": "Al(CH3)2Cl* → Al(CH3)2* + Cl*", "times": "3", "rev-vdW-DF2": [0.34, 0.41, 8.1, 8.8, 9.3], "r²SCAN+rVV10": [0.33, 0.51, 7.0, 8.0, 8.6], "optB88-vdW": [0.38, 0.42, 8.0, 8.8, 9.3], "RPBE": [0.33, 0.37, 8.5, 9.2, 9.6], "bonds_at_the_saddle": "Al–Cl 3.04 Å", "log10_prefactor": 12.4}, {"step": "Al(CH3)2Cl* → Al(CH3)Cl* + CH3*", "times": "3", "rev-vdW-DF2": [-0.08, 0.34, 8.2, 8.8, 9.3], "r²SCAN+rVV10": [0.03, 0.31, 8.6, 9.2, 9.6], "optB88-vdW": [-0.15, 0.4, 7.6, 8.4, 8.9], "RPBE": [-0.21, 0.44, 7.2, 8.0, 8.6], "bonds_at_the_saddle": "Al–C 2.71 Å", "log10_prefactor": 11.9}, {"step": "Al(CH3)2* → Al(CH3)* + CH3*", "times": "3", "rev-vdW-DF2": [-0.16, 0.08, 12.0, 12.1, 12.2], "r²SCAN+rVV10": [-0.07, 0.15, 11.3, 11.6, 11.8], "optB88-vdW": [-0.19, 0.06, 12.2, 12.3, 12.4], "RPBE": [-0.34, 0.05, 12.3, 12.4, 12.5], "bonds_at_the_saddle": "Al–C 2.68 Å", "log10_prefactor": 12.8}, {"step": "Al(CH3)Cl* + Cl* → Al(CH3)Cl2*", "times": "3", "rev-vdW-DF2": [-0.1, 0.2, 10.5, 10.9, 11.1], "r²SCAN+rVV10": [-0.11, 0.23, 10.1, 10.5, 10.8], "optB88-vdW": [-0.06, 0.25, 9.9, 10.4, 10.7], "RPBE": [-0.02, 0.25, 9.9, 10.4, 10.7], "bonds_at_the_saddle": "Al–Cl 3.24 Å", "log10_prefactor": 12.6}, {"step": "Al(CH3)Cl2* → Al(CH3)Cl2(g)", "times": "3", "rev-vdW-DF2": [1.64, 1.64, 0.3, 3.2, 5.2], "r²SCAN+rVV10": [1.63, 1.63, 0.4, 3.2, 5.2], "optB88-vdW": [1.73, 1.73, -0.6, 2.4, 4.5], "RPBE": [0.94, 0.94, 7.8, 9.4, 10.5], "log10_prefactor": 17.6}, {"step": "Al(CH3)* → Al* + CH3*", "times": "3", "rev-vdW-DF2": [-0.18, 0.32, 8.5, 9.1, 9.4], "r²SCAN+rVV10": [-0.04, 0.44, 7.2, 8.0, 8.5], "optB88-vdW": [-0.23, 0.31, 8.6, 9.1, 9.5], "RPBE": [-0.16, 0.45, 7.1, 7.9, 8.5], "bonds_at_the_saddle": "Al–C 2.38 Å", "log10_prefactor": 11.9}, {"step": "Al(hfac)* + CH3* → Al(hfac)(CH3)*", "times": "2", "rev-vdW-DF2": [-0.93, 5.8, 6.9, 7.6], "r²SCAN+rVV10": [-0.92, 0.46, 7.2, 8.0, 8.6], "optB88-vdW": [-1.05, 0.61, 5.5, 6.6, 7.4], "RPBE": [-0.88, 0.56, 6.1, 7.1, 7.8], "bonds_at_the_saddle": "Al–C 2.51 Å", "log10_prefactor": 12.0}, {"step": "Al(hfac)(CH3)* + CH3* → Al(hfac)(CH3)2*", "times": "2", "rev-vdW-DF2": [0.25, 0.74, 3.1, 4.6, 5.6], "r²SCAN+rVV10": [0.23, 0.53, 5.4, 6.4, 7.2], "optB88-vdW": [0.3, 0.86, 1.9, 3.6, 4.7], "RPBE": [0.34, 1.0, 0.4, 2.3, 3.7], "bonds_at_the_saddle": "Al–C 2.74 Å", "log10_prefactor": 11.1}, {"step": "Al(hfac)(CH3)2* → Al(hfac)(CH3)2(g)", "times": "2", "rev-vdW-DF2": [2.5, 2.5, -6.1, -1.5, 1.7], "r²SCAN+rVV10": [2.61, 2.61, -7.3, -2.5, 0.8], "optB88-vdW": [2.75, 2.75, -8.8, -3.8, -0.2], "RPBE": [0.61, 0.61, 13.0, 13.1, 13.1], "log10_prefactor": 20.4}, {"step": "1/5 Cu9Al4(s) + Al* → 9/5 CuAl(s)", "times": "3", "reaction_energy_eV": {"rev-vdW-DF2": -0.31, "r²SCAN+rVV10": -0.42, "optB88-vdW": -0.28, "RPBE": -0.26}}, {"step": "CH3* → CH3(g)", "times": "5", "rev-vdW-DF2": [2.27, 2.27, -7.6, -3.6, -0.8], "r²SCAN+rVV10": [2.11, 2.11, -5.8, -2.1, 0.4], "optB88-vdW": [2.3, 2.3, -7.8, -3.8, -1.0], "RPBE": [1.95, 1.95, -4.1, -0.8, 1.6], "log10_prefactor": 16.4}]}]}, "competing_reactions": {"fastest_steps_of_each_reactant_and_ligand": {"Cu(hfac)2*": [{"step": "Cu(hfac)2* → Cu(hfac)* + hfac*, with no saddle by assumption", "values": "as above"}, {"step": "Cu(hfac)2* → Cu(hfac)* + hfac*", "rev-vdW-DF2": [-1.25, 8.5, 9.1, 9.6], "r²SCAN+rVV10": [-0.97, 0.54, 6.5, 7.5, 8.2], "optB88-vdW": [-1.3, 0.29, 9.2, 9.7, 10.1], "RPBE": [-1.08, 0.29, 9.2, 9.7, 10.1], "bonds_at_the_saddle": "Cu–O 2.83 Å", "log10_prefactor": 12.2}, {"step": "Cu(hfac)2* + H* → Cu(hfac)* + Hhfac*", "rev-vdW-DF2": [-0.64, 1.21, 0.0, 2.2, 3.8], "r²SCAN+rVV10": [-0.55, 1.15, 0.6, 2.7, 4.2], "optB88-vdW": [-0.54, 1.36, -1.6, 0.8, 2.6], "RPBE": [-0.51, 1.25, -0.4, 1.8, 3.4], "bonds_at_the_saddle": "Cu–O 2.63 Å, O–H 1.22 Å", "log10_prefactor": 12.8}, {"step": "Cu(hfac)2* → Cu(hfac)2(g)", "rev-vdW-DF2": [6.16, 6.16, -45.8, -34.4, -26.3], "r²SCAN+rVV10": [6.5, 6.5, -49.5, -37.4, -28.9], "optB88-vdW": [6.59, 6.59, -50.5, -38.2, -29.6], "RPBE": [3.28, 3.28, -15.1, -9.0, -4.8], "log10_prefactor": 19.8}], "Al(CH3)2Cl*": [{"step": "Al(CH3)2Cl* → Al(CH3)Cl* + CH3*", "values": "as above"}, {"step": "Al(CH3)2Cl* → Al(CH3)2* + Cl*", "values": "as above"}, {"step": "Al(CH3)2Cl* → Al(CH3)2Cl(g)", "rev-vdW-DF2": [1.33, 1.33, 3.7, 6.0, 7.6], "r²SCAN+rVV10": [1.44, 1.44, 2.5, 5.0, 6.7], "optB88-vdW": [1.39, 1.39, 3.1, 5.5, 7.1], "RPBE": [0.57, 0.57, 11.8, 12.7, 13.1], "log10_prefactor": 17.7}], "H2*": [{"step": "H2* → H2(g)", "rev-vdW-DF2": [0.05, 0.05, 11.3, 11.2, 11.2], "r²SCAN+rVV10": [0.05, 0.05, 11.3, 11.3, 11.2], "optB88-vdW": [0.06, 0.06, 11.2, 11.1, 11.1], "RPBE": [-0.01, 0.0, 12.0, 11.8, 11.6], "log10_prefactor": 11.7}, {"step": "H2* → 2 H*", "rev-vdW-DF2": [-0.13, 0.63, 3.9, 4.9, 5.5], "r²SCAN+rVV10": [-0.1, 0.56, 4.7, 5.5, 6.0], "optB88-vdW": [-0.22, 0.68, 3.5, 4.5, 5.2], "RPBE": [-0.07, 0.73, 2.8, 4.0, 4.7], "bonds_at_the_saddle": "H–H 1.10 Å", "log10_prefactor": 10.4}], "hfac*": [{"step": "hfac* → CF3CCHC(CF3)O* + O*", "rev-vdW-DF2": [-1.23, 0.22, 10.9, 11.3, 11.6], "r²SCAN+rVV10": [-1.44, 0.23, 10.7, 11.1, 11.5], "optB88-vdW": [-1.3, 0.18, 11.3, 11.6, 11.9], "RPBE": [-1.35, 0.21, 11.0, 11.4, 11.6], "bonds_at_the_saddle": "C–O 1.89 Å", "log10_prefactor": 13.2}, {"step": "hfac* → CF2C(O)CHC(CF3)O* + F*", "rev-vdW-DF2": [-1.74, 0.4, 9.0, 9.8, 10.4], "r²SCAN+rVV10": [-1.78, 0.28, 10.4, 10.9, 11.3], "optB88-vdW": [-1.8, 0.46, 8.4, 9.3, 10.0], "RPBE": [-1.77, 0.38, 9.3, 10.0, 10.6], "bonds_at_the_saddle": "C–F 1.66 Å", "log10_prefactor": 13.3}, {"step": "hfac* → CF3C(O)CC(CF3)O* + H*", "rev-vdW-DF2": [0.95, 2.13, -8.1, -4.3, -1.7], "r²SCAN+rVV10": [0.96, 2.1, -7.8, -4.1, -1.5], "optB88-vdW": [0.93, 2.2, -8.9, -5.0, -2.3], "RPBE": [0.8, 2.04, -7.2, -3.6, -1.1], "bonds_at_the_saddle": "C–H 1.75 Å", "log10_prefactor": 14.4}], "CH3*": [{"step": "CH3* → CH2* + H*", "rev-vdW-DF2": [-0.02, 1.47, -2.2, 0.3, 2.0], "r²SCAN+rVV10": [-0.15, 1.42, -1.6, 0.7, 2.4], "optB88-vdW": [-0.06, 1.52, -2.7, -0.1, 1.7], "RPBE": [0.11, 1.64, -4.0, -1.2, 0.8], "bonds_at_the_saddle": "C–H 1.74 Å", "log10_prefactor": 13.2}, {"step": "CH3* → CH3(g)", "values": "as above"}]}, "the_precursor_alone": {"about": "One dose and purge of the precursor on the clean face at 400 °C, in rev-vdW-DF2's simulation.", "gases_given_off_less_taken_up_per_nm2": {"Cu(hfac)2(g)": -1.6, "CF2CCHCCF(g)": 0.08, "H2(g)": 0.0071}, "left_on_each_nm2": {"F*": 7.8, "O*": 2.7, "Al(hfac)*": 2.0, "Al*": 1.6, "CCCHCC*": 1.2, "Cu*": 0.079}, "one_of_its_routes": "3 CuAl2(s) + Cu(hfac)2(g) → 4 CuAl(s) + 2 Al(hfac)*", "steps": [{"step": "Cu(hfac)2(g) → Cu(hfac)2*", "values": "as above"}, {"step": "Cu(hfac)2* → Cu(hfac)* + hfac*, with no saddle by assumption", "values": "as above"}, {"step": "Cu(hfac)* → Cu* + hfac*", "values": "as above"}, {"step": "Cu* → Cu(s)", "values": "as above"}, {"step": "CuAl2(s) → CuAl(s) + Al*", "times": "3", "reaction_energy_eV": {"rev-vdW-DF2": 0.12, "r²SCAN+rVV10": 0.16, "optB88-vdW": 0.06, "RPBE": 0.08}}, {"step": "Al* + hfac* → Al(hfac)*", "times": "2", "values": "as above"}, {"step": "Cu(s) + Al* → CuAl(s)", "reaction_energy_eV": {"rev-vdW-DF2": -0.51, "r²SCAN+rVV10": -0.64, "optB88-vdW": -0.46, "RPBE": -0.46}}]}, "by_thermodynamics": {"about": "Each reactant's most favourable overall reaction by itself or with the film, whatever its rate, among the calculated solids and this network's gases, by rev-vdW-DF2's free energy at 300 °C.", "Cu(hfac)2": {"reaction": "21 CuAl2(s) + Cu(hfac)2(g) → 4/3 Al2O3(s) + 10/3 Al4C3(s) + 4 AlF3(s) + 22 CuAl(s) + H2(g)", "electronic energy, and free energy at 200, 300 and 400 °C with each gas at 1 bar, in eV": {"rev-vdW-DF2": [-52.07, -50.04, -49.5, -48.96], "r²SCAN+rVV10": [-57.48, -55.45, -54.91, -54.37], "optB88-vdW": [-56.62, -54.59, -54.05, -53.5], "RPBE": [-42.8, -40.77, -40.23, -39.68]}, "agreement": "The functionals agree on the sign at 300 °C, where they differ by up to 14.68 eV, or 30% of its mean size."}, "Al(CH3)2Cl": {"reaction": "2 CuAl2(s) + Al(CH3)2Cl(g) → 2/3 Al4C3(s) + 1/3 AlCl3(s) + 2 CuAl(s) + 3 H2(g)", "electronic energy, and free energy at 200, 300 and 400 °C with each gas at 1 bar, in eV": {"rev-vdW-DF2": [-0.31, -1.3, -1.39, -1.5], "r²SCAN+rVV10": [-0.48, -1.47, -1.56, -1.67], "optB88-vdW": [-0.62, -1.61, -1.71, -1.81], "RPBE": [1.03, 0.04, -0.05, -0.16]}, "agreement": "The functionals agree on the sign at 300 °C, where they differ by up to 1.66 eV, or 141% of its mean size."}, "H2": "none"}, "decomposition_in_the_gas": {"method": "Single points in Gaussian bases in our DFT code, on PBE0-D3(BJ) structures, for the single steps that a search with the learned potential OrbMol-v2 found likeliest. Saddles have transition-state theory's rates, and bonds that break without one a ceiling, from rejoining at every collision. The rates are for 10 Pa of the vapour in 100 Pa of N2, and are forward ones alone, so less is lost where the products rejoin. Surfaces, chains and routes of several steps aren't counted, and can be far faster. Against 5 measured rates of silanes' and aluminium alkyls' eliminations at high pressure, the rates were off by a mean factor of 18.1 in ωB97M-V, 19.8 in PBE0-D3(BJ) and 86.0 in r²SCAN-D4. As free-energy barriers, in ωB97M-V, 8 differences between them of over 0.2 eV (0.68 on average) were 29% off, and 100% had the right sign. So ωB97M-V missed our pass mark (tenfold, with differences under 50% off and 85% right in sign). No transition metal's rate was checked, nor the slowing at low pressure. These rates aren't in the simulation.", "Cu(hfac)2": {"fastest_at_400_°C": "Cu(hfac)2 → Cu(hfac) + hfac", "log10 of a ceiling on the calculated channels' forward rate per second at 200, 300 and 400 °C": {"ωB97M-V": [-12.0, -6.1, -2.0], "PBE0-D3(BJ)": [-12.3, -6.5, -2.4], "r²SCAN-D4": [-9.9, -5.6, -2.3], "ωB97M(2)": [-8.6, -3.4, 0.3]}}, "Al(CH3)2Cl": {"fastest_at_400_°C": "Al(CH3)2Cl → Al(CH3)Cl + CH3", "doubts": ["Some of these results are doubtful; see the notes after them."], "log10 of a ceiling on the calculated channels' forward rate per second at 200, 300 and 400 °C": {"ωB97M-V": [-21.8, -14.8, -9.9], "PBE0-D3(BJ)": [-19.4, -12.7, -8.2], "r²SCAN-D4": [-18.0, -11.5, -7.2], "ωB97M(2)": [-21.3, -14.4, -9.6], "CCSD(T)": [-20.6, -13.8, -9.1]}, "notes_on_the_results": {"doubts": ["The splitting of Al2(CH3)4Cl2 isn't counted as decomposition. In ωB97M-V, 0.942% of the formula units in 10 Pa are single Al(CH3)2Cl at 100 °C, and 100% at 400 °C. The total lacks their reactions with each other, and the oligomers' own channels."]}}, "H2": {"fastest_at_400_°C": "H2 → 2 H", "log10 of a ceiling on the calculated channels' forward rate per second at 200, 300 and 400 °C": {"ωB97M-V": [-39.8, -31.6, -25.8], "PBE0-D3(BJ)": [-38.0, -30.1, -24.5], "r²SCAN-D4": [-39.4, -31.3, -25.6], "ωB97M(2)": [-39.8, -31.6, -25.8], "CCSD(T)": [-40.2, -31.9, -26.1]}}}}, "simulated_growth": {"about": "Simulated every 25 °C. Growth is the metal's atoms a nm² in the last cycle, and counts from 0.15. It's unlimited, as in chemical vapour deposition, if it's over 30 or if a dose of the precursor by itself still deposits over a quarter as much after 200 to 1,900 s of it, on the shared steps, which lack any traps or routes that this cycle's add. That deposit may then still be changing, by tenfold or more. What one reactant deposits otherwise is named at about that share, and etching is a net loss of the metal. Such rates assume an endless supply of gas. Self-limited growth needn't be saturated, since the cycle may clear the residues that stop a reactant by itself. A window is where growth is self-limited, the metal's share of the deposit is within 9 at.% of the film's, the precursor doesn't go on depositing with its residues, and no foreign solid is named. One is named only if it's favoured at the end of every dose (in unlimited growth, of the precursor's), among the elements and the incomplete set of compounds, nearly all binary, that were calculated. The face also has to hold over one atom a nm² of each of its foreign elements, even if only in whole ligands, so a solid may be favoured within a window too. Of several, the one that gains most for each of its atoms is named, though another may be more stable. Where the cycles swing, and no solid passes that test in all of them, one that passes it in over half of them is named. All four functionals put every checked deposition from a halide, a carbonyl or RuO4 too far uphill, by about half of its enthalpy's mean size, so a lack of growth, or etching, may be false even where they agree.", "doubt": "As the precursor lands, a ligand already lets go of much of its hold on the metal, so its binding includes that, and its first barriers aren't those of the whole molecule. Whether a search finds such a form is partly chance, and can make similar precursors' binding differ by over 2 eV. The precursor's carbon has no sink in the model's main runs, so any that stays shuts the face, and limits the growth by assumption. A lack of deposition by the precursor alone, or a window's upper end, is therefore no sign that it's stable. In the other limit, if its carbon can also become graphite with no barrier, which may be too easy, the precursor alone still stops up to 650 °C in rev-vdW-DF2. Other residues, or fragments that don't reach bare C, can still shut the face, so that is no sign of stability either. At 275 to 325 °C in r²SCAN+rVV10; 325 °C in optB88-vdW the cycles don't settle, but swing, and their mean is given. Such swings need the model's uniform layer, and may not be real. Near or below the simulated amounts of F* and O*, DFT's layers rebuild the face or react, so their saturation is unsure, and a real face may go on reacting.", "rev-vdW-DF2": {"outcomes": {"50 to 75 °C": "no growth of CuAl2, with solid Al2O3 favoured", "100 to 275 °C": "no growth of CuAl2, with solid C favoured", "300 °C": "self-limited growth, off the film's composition, with solid C favoured", "325 °C": "growth, off the film's composition, with solid C favoured; the co-reactant by itself, from the clean face, goes on depositing its own metal", "350 °C": "growth, with solid C favoured; the co-reactant by itself, from the clean face, goes on depositing its own metal", "375 to 425 °C": "growth, off the film's composition, with solid Al2O3 favoured; the co-reactant by itself, from the clean face, goes on depositing its own metal", "450 to 500 °C": "the cycles deposit an excess of the co-reactant's metal, off the film's composition, with solid Al2O3 favoured; the co-reactant by itself, from the clean face, goes on depositing its own metal", "525 to 650 °C": "the cycles deposit an excess of the co-reactant's metal, off the film's composition, with solid Al2O3 favoured"}, "°C": [100, 150, 200, 250, 300, 350, 400], "Cu in a cycle": [0, 0.027, 0.0065, 0.025, 0.27, 0.79, 0.98], "Al in a cycle": [0, -0.021, 0, 0.0089, 0.25, 1.6, 11], "Cu from the precursor alone, with no sink for its carbon": [0, 0, 0, 0, 0, 0, 0], "Cu from the precursor alone, if its residues can form solids, and its carbon graphite, with no barrier": [0, 0, 0, 0, 0, 0, 0], "atoms from Al(CH3)2Cl alone, in one dose after a long exposure of the clean face": [0, 0, 0, -0.012, -0.0073, 4.3, 45], "still_changing_in_the_last_cycle": "125 to 200 and 425 to 500 °C", "earlier_cycles_that_did_grow_where_the_last_doesn't,_if_ten_or_more": {"250 °C": 11}, "C left in broken ligands by its first dose": [7.4, 5.6, 5.5, 5.5, 5.6, 5.9, 6.3], "at_275_°C_where_the_cycles_give_no_growth": {"left_on_each_nm2": {"F*": 11, "O*": 4.2, "Al(hfac)(CH3)*": 1.1, "Al*": 0.3}, "most_limiting_step": "Al* + hfac* → Al(hfac)*, in the dose and purge of Cu(hfac)2. Its barrier on the bare face is 0.75 eV. Made ten times faster both ways, it raises the growth a few cycles later from 0.082 to 0.34, the most of 10 tried that pile up no residue. Over the last 20 of 200 more cycles the mean growth is 0.16 with that haste, and 0.081 without."}}, "r²SCAN+rVV10": {"outcomes": {"50 to 150 °C": "no growth of CuAl2, with solid Al2O3 favoured", "175 to 225 °C": "no growth of CuAl2, with solid C favoured", "250 °C": "no growth of CuAl2, with solid Al2O3 favoured", "275 °C": "no growth of CuAl2, with solid C favoured", "300 °C": "the cycles deposit an excess of the co-reactant's metal, with solid C favoured; the co-reactant by itself, from the clean face, goes on depositing its own metal", "325 °C": "growth, off the film's composition, with solid C favoured; the co-reactant by itself, from the clean face, goes on depositing its own metal", "350 °C": "the cycles deposit an excess of the co-reactant's metal, off the film's composition, with solid C favoured; the co-reactant by itself, from the clean face, goes on depositing its own metal", "375 to 650 °C": "the cycles deposit an excess of the co-reactant's metal, off the film's composition, with solid Al2O3 favoured; the co-reactant by itself, from the clean face, goes on depositing its own metal"}, "°C": [100, 150, 200, 250, 300, 350, 400], "Cu in a cycle": [0, 0, 0.071, 0.054, 0.08, 0.65, 0.88], "Al in a cycle": [0, 0, -0.018, 0.13, 3.0, 33, 220], "Cu from the precursor alone, with no sink for its carbon": [0, 0, 0, 0, 0, 0, 0], "Cu from the precursor alone, if its residues can form solids, and its carbon graphite, with no barrier": [0, 0, 0, 0, 0, 0, 0], "atoms from Al(CH3)2Cl alone, in one dose after a long exposure of the clean face": [0, 0.0053, 0, 0.011, 0.4, 34, 410], "still_changing_in_the_last_cycle": "175, 225 to 250 and 550 °C", "earlier_cycles_that_did_grow_where_the_last_doesn't,_if_ten_or_more": {"250 °C": 66}, "where_the_layer_swings_from_cycle_to_cycle_so_that_the_last_ones'_mean_is_given": "275 to 325 °C", "C left in broken ligands by its first dose": [5.6, 5.3, 5.5, 5.6, 5.8, 6.2, 6.4], "at_275_°C_where_the_cycles_give_no_growth": {"left_on_each_nm2": {"F*": 11, "Al*": 7.2, "O*": 4.1, "Al(hfac)(CH3)*": 1.3}}}, "optB88-vdW": {"outcomes": {"50 to 100 °C": "no growth of CuAl2, with solid Al2O3 favoured", "125 to 325 °C": "no growth of CuAl2, with solid C favoured", "350 to 450 °C": "growth, with solid C favoured; the co-reactant by itself, from the clean face, goes on depositing its own metal", "500 to 525 °C": "growth, with solid Al2O3 favoured; the co-reactant by itself, from the clean face, goes on depositing its own metal", "550 °C": "growth, off the film's composition, with solid Al2O3 favoured; the co-reactant by itself, from the clean face, goes on depositing its own metal", "575 to 650 °C": "the cycles deposit an excess of the co-reactant's metal, off the film's composition, with solid Al2O3 favoured"}, "°C": [100, 150, 200, 250, 300, 350, 400], "Cu in a cycle": [0.034, 0.0056, 0.02, 0.025, 0, 0.65], "Al in a cycle": [0.025, -0.0082, -0.016, 0.022, 0.022, 0.84, 1.4], "Cu from the precursor alone, with no sink for its carbon": [0, 0, 0, 0, 0, 0, 0], "Cu from the precursor alone, if its residues can form solids, and its carbon graphite, with no barrier": [0, 0, 0, 0, 0, 0, 0], "atoms from Al(CH3)2Cl alone, in one dose after a long exposure of the clean face": [0, 0, 0, -0.033, -0.015, 3.6, 38], "still_changing_in_the_last_cycle": "100 to 125, 200, 250 to 300, 375 and 500 to 575 °C", "where_the_layer_swings_from_cycle_to_cycle_so_that_the_last_ones'_mean_is_given": "325, 425 and 475 °C", "C left in broken ligands by its first dose": [6.2, 5.4, 5.5, 5.6, 5.8, 6.2, 6.4], "at_325_°C_where_the_cycles_give_no_growth": {"left_on_each_nm2": {"Al*": 11, "F*": 11, "O*": 4.0, "Al(hfac)(CH3)*": 1.4}}}, "RPBE": {"outcomes": {"50 to 175 °C": "no growth of CuAl2, with solid Al2O3 favoured", "200 °C": "no growth of CuAl2, with solid C favoured", "225 to 250 °C": "no growth of CuAl2, with solid Al2O3 favoured", "275 to 525 °C": "the cycles deposit an excess of the co-reactant's metal, with solid Al2O3 favoured; the co-reactant by itself, from the clean face, goes on depositing its own metal", "550 to 575 °C": "the cycles deposit an excess of the co-reactant's metal, with solid Al2O3 favoured", "600 to 650 °C": "no growth of CuAl2, with solid Al2O3 favoured"}, "°C": [100, 150, 200, 250, 300, 350, 400], "Cu in a cycle": [0, 0, 0, 0, 0, 0.016, 0.016], "Al in a cycle": [0, 0, 0.0056, 0.42, 3.9, 39, 200], "Cu from the precursor alone, with no sink for its carbon": [0, 0, 0, 0, 0, 0, 0], "Cu from the precursor alone, if its residues can form solids, and its carbon graphite, with no barrier": [0, 0, 0, 0, 0, 0, 0], "atoms from Al(CH3)2Cl alone, in one dose after a long exposure of the clean face": [0, 0, 0, 0.066, 1.4, 16, 200], "still_changing_in_the_last_cycle": "225, 400 to 425 and 625 °C", "C left in broken ligands by its first dose": [7.3, 5.4, 4.9, 4.9, 5.0, 5.4, 5.8], "at_250_°C_where_the_cycles_give_no_growth": {"left_on_each_nm2": {"Al*": 9.9, "F*": 9.2, "O*": 3.5}, "most_limiting_step": "Al* + hfac* → Al(hfac)*, in the dose and purge of Cu(hfac)2. Its barrier on the bare face is 0.77 eV. Made ten times faster both ways, it raises the growth a few cycles later from 0.00039 to 0.00089, the most of 33 tried that pile up no residue. Over the last 20 of 200 more cycles the mean growth is 0.0024 with that haste, and 0.00037 without."}}, "rev-vdW-DF2, if every adsorbate crowds every other": {"50 °C": "no growth of CuAl2, with solid Al2O3 favoured", "75 to 350 °C": "no growth of CuAl2, with solid C favoured", "375 to 625 °C": "no growth of CuAl2, with solid Al2O3 favoured", "650 °C": "self-limited growth, off the film's composition, with solid Al2O3 favoured"}, "rev-vdW-DF2, if a metal atom can join or leave the film with one halogen, as at a kink": {"50 to 75 °C": "no growth of CuAl2, with solid Al2O3 favoured", "100 to 275 °C": "no growth of CuAl2, with solid C favoured", "300 °C": "self-limited growth, off the film's composition, with solid C favoured", "325 °C": "growth, off the film's composition, with solid C favoured; the co-reactant by itself, from the clean face, goes on depositing its own metal", "350 °C": "growth, with solid C favoured; the co-reactant by itself, from the clean face, goes on depositing its own metal", "375 to 425 °C": "growth, off the film's composition, with solid Al2O3 favoured; the co-reactant by itself, from the clean face, goes on depositing its own metal", "450 to 500 °C": "the cycles deposit an excess of the co-reactant's metal, off the film's composition, with solid Al2O3 favoured; the co-reactant by itself, from the clean face, goes on depositing its own metal", "525 to 650 °C": "the cycles deposit an excess of the co-reactant's metal, off the film's composition, with solid Al2O3 favoured"}}, "one_simulated_cycle": {"about": "Cycle 100 of rev-vdW-DF2's simulation at 300 °C, on each nm². Only the largest amounts are given.", "doses": [{"dose": "Cu(hfac)2", "gases_given_off_less_taken_up": {"Cu(hfac)2(g)": -0.27}, "left_after_its_purge": {"F*": 11, "O*": 4.2, "Al(hfac)(CH3)*": 0.89, "Al*": 0.43, "Al(hfac)*": 0.33, "Al(hfac)Cl*": 0.2}, "change_in_solids": {"CuAl(s)": -0.92, "Cu9Al4(s)": 0.13}}, {"dose": "Al(CH3)2Cl", "gases_given_off_less_taken_up": {"Al(CH3)2Cl(g)": -1400, "Al(CH3)Cl2(g)": 700, "Al(CH3)3(g)": 700, "[Al(CH3)2Cl]2(g)": -13, "CH3(g)": 1.3, "Al(hfac)(CH3)2(g)": 0.53, "AlCl(g)": 0.014}, "left_after_its_purge": {"F*": 11, "O*": 4.2, "Al(hfac)(CH3)*": 0.89, "Al*": 0.54, "Cl*": 0.21, "Cu*": 0.063}, "change_in_solids": {"CuAl(s)": 1.1, "Cu9Al4(s)": -0.13}}, {"dose": "H2", "gases_given_off_less_taken_up": {"AlCl(g)": 0.011}, "left_after_its_purge": {"F*": 11, "O*": 4.2, "Al(hfac)(CH3)*": 0.89, "Al*": 0.54, "Cl*": 0.2, "Cu*": 0.064}, "change_in_solids": {}}]}, "simulated_window_up_to_400_°C": {"rev-vdW-DF2": "none", "r²SCAN+rVV10": "none", "optB88-vdW": "none", "RPBE": "none", "agreement": "No functional has one.", "rev-vdW-DF2, if every adsorbate crowds every other": "none", "rev-vdW-DF2, if a metal atom can join or leave the film with one halogen, as at a kink": "none", "self-limited growth, without the window's other conditions": {"rev-vdW-DF2": "300 °C", "r²SCAN+rVV10": "none", "optB88-vdW": "none", "RPBE": "none"}}}